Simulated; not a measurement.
{"formula": "CsRbNpF6", "space_group": "P-31c", "property": "effective masses", "method": {"name": "r²SCAN without spin–orbit coupling or phonons, as the bare bands' conductivity masses, averaged over each edge's carriers at 300 K", "program": "The DFT code and BoltzTraP2 26.3.1"}, "notes": ["A carrier's mass is the harmonic mean over directions.", "The distance to the next band is the least at one k-point, among the states within 0.1 eV of the edge.", "The masses are averaged over magnetic domains.", "The moments are held in their order, which a real crystal may have lost at 300 K. Another order, even of nearly the same energy, can halve or double a heavy mass.", "Values are capped at 50 mₑ. A heavier mass is only rough, and the interpolation's noise can make it far too light.", "In reality an actinide's 5f bands are much changed by spin–orbit coupling and by correlation, which are left out, so the figures for any edge that is made of them are only a rough guide.", "The remaining notes are on the crystal's structure and ground state.", "A partly filled 5f shell has several states in r²SCAN, and a calculation can end in one that is up to 0.1 eV per atom above the lowest, with another gap and another ranking of the magnetic orders.", "The ground state's moments on neptunium are the spins alone, without the orbital moments that spin–orbit coupling brings. The real moments on neptunium, and their order, may be quite different, or they may vanish.", "r²SCAN puts the filled 5f levels of neptunium too high and the empty ones too low, so the real gap may be much wider than r²SCAN's, as it was by 1.5 to 2 eV in our tests of three dioxides.", "r²SCAN can choose the wrong magnetic order, or give one to a crystal that really has none."], "caution": "Some of these results are doubtful; see the notes after them.", "values": {"electron_mass_mₑ": "over 50", "electron_masses_by_direction_mₑ": {"in the ab plane": "over 50", "along c": "over 50"}, "electron_density_of_states_mass_mₑ": 29, "effective_density_of_conduction_states_at_300_K_per_cm3": 4e+21, "distance_to_the_next_conduction_band_of_its_spin_eV": 0.0, "hole_mass_mₑ": "over 50", "hole_masses_by_direction_mₑ": {"in the ab plane": "over 50", "along c": "over 50"}, "hole_density_of_states_mass_mₑ": 31, "effective_density_of_valence_states_at_300_K_per_cm3": 4.3e+21, "distance_to_the_next_valence_band_of_its_spin_eV": 0.0}, "structure": {"cell": {"a": 6.943, "c": 10.726}, "sites": [["Cs", "2b", 0, 0, 0], ["Rb", "2c", "1/3", "2/3", 0.25], ["Np", "2d", "2/3", "1/3", 0.25], ["F", "12i", 0.0675, 0.4063, 0.6404]], "relaxed_in": "r²SCAN", "starting_structure": "a calculated one from the Alexandria database"}, "ground_state": {"method": "r²SCAN", "program": "dft", "energy_above_hull_meV_per_atom": 48, "magnetic_order": "antiferromagnetic"}, "notes_on_the_results": {"notes": ["Electrons: 8800 mₑ in the ab plane and 12000 along c, with a harmonic mean of 9600. Their density-of-states mass, with all bands and valleys, is 29.5 mₑ. Two bands of one spin meet at the edge, to within 5 meV.", "Holes: 2800 mₑ in the ab plane and 1500 along c, with a harmonic mean of 2200. Their density-of-states mass, with all bands and valleys, is 30.8 mₑ. At the edge's own wavevector, the next band of its spin lies 0.01 eV lower. Among the states within 0.1 eV of the edge, that vertical distance falls to zero.", "The gap of these bands, 2.02 eV, is well under HSE06's, 4.19, so their edges may be other states than the real ones, or have other shapes.", "The magnetic cell is twice as large as the crystal's primitive cell. That folds the bands, so the next band can be the same one, brought from another wavevector."], "on_the_method": {"known_error": "We have no test on magnets or on bands as narrow as its electrons' and holes', whose masses depend strongly on the functional, and whose real carriers often hop as small polarons."}}, "run_times": {"this_property": ["r²SCAN single point with band energies, 4 runs (36 atoms, 54 k-points, spin-polarised): from 69 s (bands at 22 k-points) to 9.1 min (bands at 320 k-points) on 16 vCPUs, summing to 22 min.", "BoltzTraP2, band interpolation and Boltzmann transport (36 atoms, 32 bands, 22 irreducible k-points): 4 s on 4 vCPUs (AMD EPYC).", "Together these used 5.8 vCPU-hours."]}}